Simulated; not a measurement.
{"formula": "Cu2Si0.75Ge0.25Se3", "space_group": "Cc", "property": "random alloy", "of": {"alloy": "Cu2Si1-xGexSe3", "x": 0.25}, "method": {"name": "r²SCAN on a special quasirandom cell of 96 atoms, at 0 K and without the entropy of mixing; the gap is HSE06's without spin–orbit coupling, self-consistent on one k-point, plus what a dense mesh adds in the end members, and with degenerate band edges averaged", "program": "The DFT code, and icet 4.0 for the arrangement", "known_error": "In our tests on 80 compounds of Cu or Ag, HSE06 missed the measured gap by 0.35 eV on average, and was usually too narrow."}, "notes": ["In our tests two codes' mixing energies differed by up to 1.3 meV per atom, which here would be 0.04 eV in the interaction parameter.", "The cell holds only 4 Ge atoms, so it is a rough stand-in for a random alloy, above all for the bowing.", "The distances are means over each shared site's 4 nearest atoms.", "Coordinates of k are in the reciprocal axes of the conventional cell."], "values": {"band_gap_eV": 1.03, "band_gap_with_spin_orbit_eV": null, "gap_type": "direct", "valence_top_at": "Γ", "conduction_bottom_at": "Γ", "gaps_to_the_conduction_edge_at_other_points_eV": {"zone-boundary point k = (0, 1, 0)": 1.34}, "bowing_at_this_x_eV": 0.72, "end_members_gaps_in_this_structure_eV": {"Cu2SiSe3": 1.4, "Cu2GeSe3": 0.46}, "mixing_energy_meV_per_atom": 0.3, "interaction_parameter_eV_per_shared_site": 0.01, "formation_energy_eV_per_atom": -0.339, "density_g_per_cm3": 5.34, "volume_Å3_per_atom": 20.89, "volume_above_vegards_law_percent": 0.0, "mean_nearest_neighbour_distances_Å": {"Si–Se": 2.33, "Ge–Se": 2.43}}, "structure": {"cell": {"a": 6.705, "b": 11.75, "c": 6.719, "beta": 108.69}, "sites": [["Cu", "4a", 0, 0.086, 0], ["Cu", "4a", 0.0097, 0.2541, 0.5018], [{"Si": 0.75, "Ge": 0.25}, "4a", 0.0254, 0.4145, 0.0221], ["Se", "4a", 0.3854, 0.4152, 0.1234], ["Se", "4a", 0.3857, 0.0802, 0.1403], ["Se", "4a", 0.3872, 0.2439, 0.6271]], "relaxed_in": "r²SCAN", "starting_structure": "one between the relaxed Cu2SiSe3 and Cu2GeSe3, both begun in the structure of Cu2SiSe3, which is a calculated one from the Materials Project"}, "ground_state": {"method": "r²SCAN", "program": "dft", "energy_above_hull_meV_per_atom": 20}, "notes_on_the_results": {"notes": ["The gap with spin–orbit coupling has no value, since an end member's gap in r²SCAN is too narrow for the coupling's change to be told. Taken as it stands, the coupling's change of −0.02 eV would give 1.01 eV.", "Among measured and predicted phases the hull is of Cu3SiSe4 (I-42m), Cu3GeSe4 (I-42m), SiSe2 (P2_1/c) and Ge, and lies 20 meV per atom below the end members in this structure, from which the mixing energy is taken.", "The structure is the supercell's average, in Cu2SiSe3's symmetry, and the atoms lie up to 0.10 Å from its sites. A learned potential took the relaxation's first steps, and DFT finished it.", "The formation energy is relative to fcc Cu, diamond Ge, diamond Si and trigonal Se.", "The SiSe₂ on the hull lies 9 meV per atom below a measured form, which is in space group Ibam (COD 2107125)."]}, "run_times": {"this_property": ["r²SCAN single point, 3 runs (12 atoms): from 42 s (180 k-points) to 62 s (192 k-points) on 4 vCPUs (Intel Xeon), summing to 2.5 min.", "r²SCAN relaxation (12 atoms, 80 k-points, 4 steps): 22 s on 4 vCPUs (AMD EPYC 9R45).", "r²SCAN single point with band energies, 2 runs (12 atoms, 96 k-points): 18 s (bands at 5 k-points) and 78 s (bands at 150 k-points) on 4 vCPUs.", "The learned potential PET-MAD, first guess at the structure, which DFT may not use (12 atoms): 15 s on 4 vCPUs (Intel Xeon).", "r²SCAN single point, 6 runs (12 atoms): from 13 s (60 k-points, light settings) to 53 s (180 k-points) on 4 vCPUs (AMD EPYC), summing to 3.1 min.", "r²SCAN single point, 2 runs (12 atoms): 17 s (192 k-points) and 28 s (360 k-points) on 16 vCPUs (AMD EPYC).", "r²SCAN relaxation, 2 runs (5 steps): 16 s (12 atoms, 80 k-points) and 3.1 min (96 atoms, 2×2×2 k-mesh) on 16 vCPUs (AMD EPYC).", "r²SCAN single point with band energies, 5 runs: from 18 s (12 atoms, 192 k-points, bands at 15 k-points) to 43 s (12 atoms, 192 k-points, bands at 270 k-points) on 16 vCPUs (AMD EPYC), summing to 2.4 min.", "r²SCAN single point with band energies, 2 runs (12 atoms, 8 k-points, bands at 5 k-points): 12 to 13 s each on 4 vCPUs (AMD EPYC).", "The learned potential PET-MAD, relaxations of the shaken end members, with the choice of their supercell (96 atoms): 37 s on 4 vCPUs (Intel Xeon).", "HSE06 single point with band energies, 4 runs (12 atoms, bands at 5 k-points): from 30 s (8 k-points) to 63 s (4×4×4 k-mesh) on 16 vCPUs (AMD EPYC), summing to 3.0 min.", "icet and the learned potential PET-MAD, search for a special quasirandom structure, and its relaxation to start DFT from (96 atoms): 38 s on 4 vCPUs (Intel Xeon).", "r²SCAN+SOC single point with band energies, 2 runs (12 atoms, 8 k-points, bands at 5 k-points): 34 to 40 s each on 4 vCPUs (AMD EPYC).", "HSE06 single point with unfolded bands (96 atoms, 1 k-point, bands at 3 k-points): 38 min on 32 vCPUs (AMD EPYC).", "Together these used 23 vCPU-hours.", "Its runs, timed or not, include those on its pure end members."]}}